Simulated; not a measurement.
{"formula": "VP4O12", "space_group": "Pbcn", "property": "orbital make-up of the electronic states", "method": {"name": "r²SCAN+U (U = 1 eV on V), with Löwdin's projections of the states", "program": "our DFT code", "known_error": "In our tests on eleven compounds of Cr to Ni, VASP's U, which acts on other orbitals than our DFT code's, gave the d states 1 to 9 points more of the valence edge, in one made the lowest empty state another band's, and moved the d states' centre up by up to 0.4 eV and the anion's p down by up to 0.6 in the five where those were compared, while another choice of orbitals often changes a share by 10 to 60% of itself."}, "notes": ["Our DFT code projects the states on free atoms' orbitals, made orthogonal by Löwdin's method, and our own script averages over energy, so counts and shares are approximate.", "A shell's centre is the mean energy of the middle 80% of its filled states, over all its element's atoms, and its marks are the means around their 10% and 90% points. Its count includes its share of the bonds, so a formally empty shell has one too.", "Energies are from the valence-band top, and states are counted down to −12 eV. A shell may have gaps between its marks, so its centre is a mean and needn't be a level. Weight in a distant band can pull a mark far out, and the centre too.", "The U lowers the filled states of the shell that it acts on and raises the empty ones, so these figures depend on its size.", "The shares of the highest filled and the lowest empty state are means over any states that are degenerate with them. Those within 0.3 eV can differ, since a flatter band nearby can outweigh that state.", "The rest of the states lies in shells that aren't named, such as most elements' outer s, or in no orbital, as between the atoms. Most metals' empty p shells aren't projected on, so their neighbours' counts and shares take in part of that weight.", "The remaining notes are on the crystal's structure and ground state.", "r²SCAN+U can choose the wrong magnetic order, or give one to a crystal that really has none.", "A U can give moments to a compound with one d electron that really has none, as it does the metal SrVO₃, and VO₂, whose ions really pair."], "caution": "Some of these results are doubtful; see the notes after them.", "values": {"filled_shells": {"V 3d": {"electrons_per_atom": 2.9, "centre_eV": -3.83, "lower_mark_eV": -7.5, "upper_mark_eV": -0.1}, "P 3p": {"electrons_per_atom": 1.1, "centre_eV": -6.56, "lower_mark_eV": -10.5, "upper_mark_eV": -2.1}, "O 2p": {"electrons_per_atom": 4.9, "centre_eV": -3.94, "lower_mark_eV": -8.2, "upper_mark_eV": -1.3}}, "shares_within_0.3_eV_of_the_valence_band_top_percent": {"V 3d": 59, "O 2p": 37, "P 3p": 2, "the rest": 3}, "shares_within_0.3_eV_of_the_conduction_band_bottom_percent": {"V 3d": 75, "O 2p": 20, "P 3p": 2, "the rest": 3}, "shares_of_the_highest_filled_state_percent": {"V 3d": 57, "O 2p": 40, "P 3p": 1, "the rest": 2}, "shares_of_the_lowest_empty_state_percent": {"V 3d": 79, "O 2p": 17, "P 3p": 2, "the rest": 3}, "other_spins_edge_below_the_valence_band_top_eV": 0.95, "other_spins_edge_above_the_conduction_band_bottom_eV": 0.78, "top_and_bottom_have_opposite_spins": false}, "structure": {"cell": {"a": 13.002, "b": 7.985, "c": 8.977}, "sites": [["V", "4c", 0, 0.1593, 0.25], ["P", "8d", 0.1516, 0.3198, 0.0043], ["P", "8d", 0.1452, 0.047, 0.5202], ["O", "8d", 0.0666, 0.0251, 0.6414], ["O", "8d", 0.073, 0.3033, 0.1304], ["O", "8d", 0.13, 0.4236, 0.8757], ["O", "8d", 0.1134, 0.1569, 0.3929], ["O", "8d", 0.1787, 0.1299, 0.9587], ["O", "8d", 0.2449, 0.1251, 0.5919]], "relaxed_in": "r²SCAN+U (U = 1 eV on V)", "starting_structure": "a calculated one from the Materials Project"}, "ground_state": {"method": "r²SCAN+U", "program": "our DFT code", "energy_above_hull_meV_per_atom": 14, "magnetic_order": "ferromagnetic", "kind_of_order_is_decided_in_this_method": false}, "notes_on_the_results": {"notes": ["What a shell has below the lowest energy that is counted, as in the 2s bands of N, O and F, is left out, so its count can be short. That limit may run through a band here, so the marks and centres of P 3p may depend on it.", "The remaining notes are on the crystal's structure and ground state.", "The magnetic order is undecided, since the lowest states are too close to rank with confidence.", "The electrons with a U may settle in several states, and this is the lowest that a search found in this cell."]}, "run_times": {"this_property": ["Our DFT code, r²SCAN+U single point with density of states (68 atoms, 36 k-points, 245-point k-mesh for the density of states, spin-polarised): 4.1 min on 16 vCPUs (AMD EPYC)."]}}